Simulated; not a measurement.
{"formula": "CaCu6Ga2", "space_group": "P4/mmm", "property": "plasma frequency and Fermi velocity", "method": {"name": "r²SCAN", "program": "The DFT code and BoltzTraP2 26.3.1", "known_error": "In our tests on 28 metals, its plasma frequencies missed the measured ones by 13% in the median and were mostly too high, most of all in the magnets Fe and FeSn, at 1.7 and 2.6 times the measured."}, "notes": ["BoltzTraP2 interpolated the bands from 369 irreducible k-points. The sums over the Fermi surface are at 300 K, without spin–orbit coupling. The plasma frequency is Drude's, unscreened. All electrons are taken to have one mean free path λ, which isn't calculated. Correlations that make electrons heavier are left out."], "structure": {"cell": {"a": 4.09, "c": 7.961}, "sites": [["Ca", "1a", 0, 0, 0], ["Cu", "1b", 0, 0, 0.5], ["Cu", "1d", 0.5, 0.5, 0.5], ["Cu", "4i", 0, 0.5, 0.325], ["Ga", "2h", 0.5, 0.5, 0.1598]], "relaxed_in": "r²SCAN", "starting_structure": "a calculated one from the Alexandria database"}, "values": {"plasma_frequency_eV": 6.05, "rms_fermi_velocity_1e5_m_per_s": 7.8, "resistivity_times_mean_free_path_1e-16_ohm_m2": 10.8, "lowest_plasma_frequency_eV": 5.21, "highest_plasma_frequency_eV": 6.43, "resistivity_times_mean_free_path_along_best_axis_1e-16_ohm_m2": 9.46, "resistivity_times_mean_free_path_along_worst_axis_1e-16_ohm_m2": 15.2}, "ground_state": {"method": "r²SCAN", "program": "dft", "energy_above_hull_meV_per_atom": 41, "magnetic_order": "none"}, "notes_on_the_results": {"notes": ["The plasma frequency is 6.43 eV in the ab plane and 5.21 along c, with a root mean square of 6.05. On their own k-mesh, these sums have 0.34 states per eV and atom at the Fermi level.", "The resistivity times λ is 9.46 × 10⁻¹⁶ Ω m² in the ab plane and 15.2 along c, with a harmonic mean of 10.8."]}, "run_times": {"this_property": ["r²SCAN single point with band energies (9 atoms, 384 k-points, bands at 65 k-points): 20 s on 4 vCPUs (AMD EPYC).", "r²SCAN single point with band energies, 4 runs (9 atoms, 384 k-points): from 10 s (bands at 369 k-points) to 21 s (bands at 320 k-points) on 16 vCPUs (AMD EPYC), summing to 60 s.", "BoltzTraP2, band interpolation and Boltzmann transport, 3 runs (9 atoms, 7 bands): from 12 s (160 irreducible k-points) to 17 s (369 irreducible k-points) on 4 vCPUs (AMD EPYC), summing to 42 s.", "Together these used 20 vCPU-minutes."]}}